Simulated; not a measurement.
{"formula": "Rb2Pa2O5F2", "space_group": "I4/mmm", "property": "band gap", "method": {"name": "HSE06, without phonons or spin–orbit coupling, but for the values that name the coupling", "program": "dft", "known_error": "In our three tests on gaps that end in an empty f level, HSE06 without spin–orbit coupling lay 0 to 1.1 eV above the measured optical gap."}, "notes": ["The change that spin–orbit coupling makes to the gap is from HSE06 made self-consistent with it.", "Coordinates of k are in the reciprocal axes of the conventional cell.", "The remaining notes are on the crystal's structure and ground state.", "Few compounds of Pa have been made, so a missing competing phase is likelier than usual."], "values": {"band_gap_eV": 4.72, "gap_type": "indirect", "valence_top_at": "Γ", "conduction_bottom_at": "zone-boundary point k = (0.5, 0.5, 0)", "least_direct_gap_eV": 4.9, "least_direct_gap_at": "Γ", "band_gap_with_spin_orbit_eV": 4.04, "least_direct_gap_with_spin_orbit_eV": 4.32}, "structure": {"cell": {"a": 4.261, "c": 23.643}, "sites": [["Rb", "4e", 0, 0, 0.3102], ["Pa", "4e", 0, 0, 0.0895], ["O", "2a", 0, 0, 0], ["O", "8g", 0, 0.5, 0.103], ["F", "4e", 0, 0, 0.1901]], "relaxed_in": "r²SCAN", "starting_structure": "a calculated one from the Alexandria database"}, "ground_state": {"method": "r²SCAN", "program": "dft", "energy_above_hull_meV_per_atom": 34, "band_gap_eV": 3.15, "band_gap_with_spin_orbit_eV": 2.51, "magnetic_order": "none"}, "run_times": {"this_property": ["HSE06 single point with band energies, 2 runs (11 atoms, 25 k-points): 23 s (bands at 1 k-point) and 49 s (bands at 4 k-points) on 16 vCPUs (Intel Xeon).", "HSE06+SOC single point with band energies (11 atoms, 25 k-points, bands at 1 k-point): 1.7 min on 16 vCPUs (Intel Xeon).", "Together these used 46 vCPU-minutes."]}}